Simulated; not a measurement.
{"material": "monolayer WS₂ on CoSi₂(110)", "family": "contacts to monolayer semiconductors", "design": {"channel": "WS2", "contact": "CoSi2", "face": "(110)"}, "system": "monolayer WS₂ on CoSi₂(110)", "channel": "WS₂", "contact": "CoSi₂", "contact_structure": "fluorite", "contact_face": "(110)", "method": "One unstrained sheet on a slab of the contact, relaxed in r²SCAN+rVV10 by our DFT code, with 0.1 eV of Gaussian smearing, from a structure that the learned potential PET-MAD had chosen and relaxed. The free sheet's HSE06 band edges, with spin–orbit shifts from r²SCAN in VASP, are placed by the electrostatic potential at the sheet's innermost atoms. The values are the cells' weighted mean.", "check_against_measurements": {"summary": "Against published spectra of 18 monolayers on clean conductors (such as those of Bruix et al.), hole barriers were 0.20 eV off (root mean square, and 0.64 at worst), and the change from one channel to another 0.13 eV off, while three monolayer transistors' electron barriers (Xing et al. and Liu et al.) were 0.16 to 0.63 eV under the calculated ones. The change from one contact to another is much less sure: in those spectra it was 0.23 eV off, no better than predicting no change (0.20), and in devices, mostly of thicker flakes that were calculated as one sheet, it was 0.34 eV off against 0.42, a gain that rests on one laboratory's series, with only 5 of 14 large calculated changes measured at half their size or more. One more measured contact gave no result, as its relaxation didn't settle. A later comparison, with one spectrum each of MoSSe, WSSe, PtTe₂, phosphorene, arsenene and PbI₂ (such as that of Sakano et al.), was worse: their hole barriers were 0.38 eV off (0.73 for phosphorene), and a change of channel 0.41 eV, against 0.73 for predicting none. Beyond those, only the dichalcogenides of Mo and W, PtSe₂, InSe and GaSe were compared. The other properties, the metallic compounds and most of the other contacts weren't.", "properties": {"electron barrier": {"bar": "missed, with an error of 0.23 eV in a change of contact in spectra, against 0.20 for predicting no change, though it met the bar in devices and, over all the spectra, for a change of channel", "least_change_taken_as_resolved": "0.45 eV"}, "hole barrier": {"bar": "missed, with an error of 0.23 eV in a change of contact in spectra, against 0.20 for predicting no change, though it met the bar in devices and, over all the spectra, for a change of channel", "least_change_taken_as_resolved": "0.45 eV"}}, "failed": {"a barrier's change between two contacts, against spectra": "an error in a change of 0.23 eV, against a bar of 0.40 and 0.20 for predicting no change, though it beat that against devices"}}, "limits": "This is an ideal, clean and static contact to an undoped sheet, unlike a metal that is evaporated straight onto one. The free sheet's edges are moved rigidly, which leaves out the contact's screening of the gap and the mixing of their states. Barriers read from transistors can be far lower. Only pure Fe, Co and Ni have spin, and no charge density wave is looked for, though a contact's free top layer can relax into one. The sheet can shift one thin slab's work function by up to about 0.3 eV.", "caution": "Some of these results are doubtful; see the notes after them.", "definitions": "The electron barrier is the sheet's conduction edge less the Fermi level, and the hole barrier the Fermi level less its valence edge. The spacing is between the two facing planes of atoms. The work of separation parts the two without letting either relax.", "free_sheet": {"structure": "2H", "lattice_A": [3.17, 3.17], "ionisation_energy_eV": 5.89, "electron_affinity_eV": 3.823}, "values": {"electron_barrier_eV": 0.846, "hole_barrier_eV": 1.22, "work_function_of_slab_underside_eV": 5.01, "vacuum_level_change_on_adding_sheet_eV": -0.315, "rigid_work_of_separation_J_per_m2": 0.398, "spacing_between_outer_planes_A": 3.005}, "cells": [{"contact_thickness": "5 planes", "contact_strains": [0.0345, 0.0136], "area_A2": 104.4, "weight": 0.5, "values": {"electron_barrier_eV": 0.7, "hole_barrier_eV": 1.366, "work_function_of_slab_underside_eV": 5.032, "vacuum_level_change_on_adding_sheet_eV": -0.477, "rigid_work_of_separation_J_per_m2": 0.431, "spacing_between_outer_planes_A": 2.761}, "largest_force_eV_per_A": 0.015, "structure_from_learned_potential": {"cell_A": [[-9.509, 0.0, 0.0], [3.17, -10.98, 0.0], [0.0, 0.0, 27.247]], "symbols": ["W", "S", "S", "W", "S", "S", "W", "S", "S", "W", "S", "S", "W", "S", "S", "W", "S", "S", "W", "S", "S", "W", "S", "S", "W", "S", "S", "W", "S", "S", "W", "S", "S", "W", "S", "S", "Si", "Si", "Si", "Si", "Si", "Co", "Co", "Co", "Co", "Co", "Si", "Si", "Si", "Si", "Si", "Si", "Si", "Si", "Si", "Si", "Co", "Co", "Co", "Co", "Co", "Si", "Si", "Si", "Si", "Si", "Si", "Si", "Si", "Si", "Si", "Co", "Co", "Co", "Co", "Co", "Si", "Si", "Si", "Si", "Si", "Si", "Si", "Si", "Si", "Si", "Co", "Co", "Co", "Co", "Co", "Si", "Si", "Si", "Si", "Si", "Si", "Si", "Si", "Si", "Si", "Co", "Co", "Co", "Co", "Co", "Si", "Si", "Si", "Si", "Si"], "positions_A": [[-5.6, -12.846, 18.637], [-5.605, -11.022, 20.229], [-5.588, -10.997, 17.115], [-7.192, -10.102, 18.66], [-7.213, -8.269, 20.214], [-7.167, -8.276, 17.086], [-8.784, -7.376, 18.597], [-8.802, -5.544, 20.181], [-8.759, -5.53, 17.062], [-2.436, -12.868, 18.661], [-2.422, -11.024, 20.225], [-2.452, -11.049, 17.11], [-4.011, -10.095, 18.673], [-3.987, -8.264, 20.222], [-4.026, -8.283, 17.086], [-5.598, -7.368, 18.676], [-5.602, -5.533, 20.247], [-5.6, -5.538, 17.153], [-7.195, -4.618, 18.667], [-7.199, -2.786, 20.228], [-7.185, -2.798, 17.092], [0.748, -12.854, 18.627], [0.731, -11.029, 20.208], [0.741, -11.023, 17.087], [-0.849, -10.115, 18.631], [-0.846, -8.28, 20.173], [-0.845, -8.334, 16.982], [-2.416, -7.377, 18.6], [-2.398, -5.544, 20.185], [-2.444, -5.521, 17.066], [-4.007, -4.62, 18.674], [-4.0, -2.784, 20.225], [-4.02, -2.806, 17.096], [-0.846, -4.594, 18.594], [-0.844, -2.79, 20.186], [-0.83, -2.721, 16.996], [0.058, -0.12, 14.291], [-3.071, -2.257, 14.275], [0.08, -6.642, 14.273], [-6.253, -4.48, 14.253], [-3.102, -8.856, 14.293], [-0.792, -2.261, 14.565], [-3.948, -4.378, 14.35], [-0.8, -8.723, 14.575], [-7.138, -6.596, 14.349], [-7.124, -0.007, 14.34], [1.487, -8.714, 14.289], [-4.801, 0.118, 14.289], [-1.666, -4.33, 14.256], [-7.996, -2.135, 14.301], [-4.839, -6.502, 14.258], [-6.339, -7.686, 12.553], [0.0, -9.882, 12.553], [0.0, -3.294, 12.553], [-6.339, -1.098, 12.553], [-3.17, -5.49, 12.553], [2.377, -9.882, 12.594], [-3.962, -1.098, 12.594], [-0.792, -5.49, 12.594], [-7.132, -3.294, 12.594], [-3.962, -7.686, 12.594], [1.585, -5.49, 12.553], [-1.585, -7.686, 12.553], [-1.585, -1.098, 12.553], [-4.754, -9.882, 12.553], [-4.754, -3.294, 12.553], [-6.339, -4.392, 10.702], [0.0, -6.588, 10.702], [-9.509, 0.0, 10.702], [-3.17, -8.784, 10.702], [-3.17, -2.196, 10.702], [-7.132, -6.588, 10.697], [-0.792, -8.784, 10.697], [-0.792, -2.196, 10.697], [-3.962, -10.98, 10.697], [-3.962, -4.392, 10.697], [-7.924, -2.196, 10.702], [-1.585, -4.392, 10.702], [1.585, -8.784, 10.702], [-4.754, -6.588, 10.702], [-4.754, 0.0, 10.702], [-6.339, -1.098, 8.814], [0.0, -3.294, 8.814], [-6.339, -7.686, 8.814], [-3.17, -5.49, 8.814], [0.0, -9.882, 8.814], [-7.132, -3.294, 8.866], [-0.792, -5.49, 8.866], [2.377, -9.882, 8.866], [-3.962, -7.686, 8.866], [-3.962, -1.098, 8.866], [-4.754, -9.882, 8.814], [-1.585, -1.098, 8.814], [1.585, -5.49, 8.814], [-4.754, -3.294, 8.814], [-1.585, -7.686, 8.814], [-3.17, -8.784, 7.047], [0.0, 0.0, 7.047], [-6.339, -4.392, 7.047], [-3.17, -2.196, 7.047], [0.0, -6.588, 7.047], [-3.962, -10.98, 7.0], [-0.792, -2.196, 7.0], [-7.132, -6.588, 7.0], [-3.962, -4.392, 7.0], [-0.792, -8.784, 7.0], [-4.754, -6.588, 7.047], [1.585, -8.784, 7.047], [-7.924, -2.196, 7.047], [-1.585, -10.98, 7.047], [-1.585, -4.392, 7.047]]}, "structure_after_dft": {"cell_A": [[-9.509, 0.0, 0.0], [3.17, -10.98, 0.0], [0.0, 0.0, 27.247]], "symbols": ["W", "S", "S", "W", "S", "S", "W", "S", "S", "W", "S", "S", "W", "S", "S", "W", "S", "S", "W", "S", "S", "W", "S", "S", "W", "S", "S", "W", "S", "S", "W", "S", "S", "W", "S", "S", "Si", "Si", "Si", "Si", "Si", "Co", "Co", "Co", "Co", "Co", "Si", "Si", "Si", "Si", "Si", "Si", "Si", "Si", "Si", "Si", "Co", "Co", "Co", "Co", "Co", "Si", "Si", "Si", "Si", "Si", "Si", "Si", "Si", "Si", "Si", "Co", "Co", "Co", "Co", "Co", "Si", "Si", "Si", "Si", "Si", "Si", "Si", "Si", "Si", "Si", "Co", "Co", "Co", "Co", "Co", "Si", "Si", "Si", "Si", "Si", "Si", "Si", "Si", "Si", "Si", "Co", "Co", "Co", "Co", "Co", "Si", "Si", "Si", "Si", "Si"], "positions_A": [[-5.598, -12.838, 18.647], [-5.606, -11.017, 20.235], [-5.583, -10.991, 17.121], [-7.189, -10.099, 18.668], [-7.214, -8.264, 20.222], [-7.163, -8.268, 17.097], [-8.781, -7.369, 18.611], [-8.798, -5.541, 20.189], [-8.756, -5.52, 17.061], [-2.428, -12.859, 18.676], [-2.422, -11.023, 20.239], [-2.449, -11.038, 17.123], [-4.011, -10.092, 18.689], [-3.987, -8.256, 20.233], [-4.022, -8.273, 17.094], [-5.598, -7.357, 18.693], [-5.601, -5.524, 20.254], [-5.603, -5.54, 17.15], [-7.189, -4.617, 18.674], [-7.198, -2.783, 20.23], [-7.177, -2.788, 17.092], [0.745, -12.843, 18.64], [0.738, -11.027, 20.222], [0.74, -11.019, 17.081], [-0.842, -10.119, 18.649], [-0.84, -8.279, 20.183], [-0.848, -8.333, 16.993], [-2.414, -7.368, 18.623], [-2.397, -5.533, 20.195], [-2.439, -5.53, 17.072], [-4.009, -4.62, 18.676], [-3.997, -2.786, 20.231], [-4.026, -2.796, 17.106], [-0.842, -4.594, 18.607], [-0.844, -2.786, 20.187], [-0.831, -2.718, 17.003], [0.047, -0.105, 14.283], [-3.086, -2.246, 14.263], [0.076, -6.639, 14.256], [-6.255, -4.475, 14.259], [-3.106, -8.858, 14.279], [-0.791, -2.244, 14.538], [-3.946, -4.375, 14.35], [-0.803, -8.731, 14.558], [-7.144, -6.597, 14.359], [-7.129, -0.01, 14.347], [1.494, -8.721, 14.269], [-4.792, 0.094, 14.282], [-1.664, -4.333, 14.238], [-7.994, -2.133, 14.286], [-4.833, -6.501, 14.264], [-6.339, -7.686, 12.542], [0.0, -9.882, 12.542], [0.0, -3.294, 12.542], [-6.339, -1.098, 12.542], [-3.17, -5.49, 12.542], [2.377, -9.882, 12.579], [-3.962, -1.098, 12.579], [-0.792, -5.49, 12.579], [-7.132, -3.294, 12.579], [-3.962, -7.686, 12.579], [1.585, -5.49, 12.542], [-1.585, -7.686, 12.542], [-1.585, -1.098, 12.542], [-4.754, -9.882, 12.542], [-4.754, -3.294, 12.542], [-6.339, -4.392, 10.695], [0.0, -6.588, 10.695], [-9.509, 0.0, 10.695], [-3.17, -8.784, 10.695], [-3.17, -2.196, 10.695], [-7.132, -6.588, 10.699], [-0.792, -8.784, 10.699], [-0.792, -2.196, 10.699], [-3.962, -10.98, 10.699], [-3.962, -4.392, 10.699], [-7.924, -2.196, 10.695], [-1.585, -4.392, 10.695], [1.585, -8.784, 10.695], [-4.754, -6.588, 10.695], [-4.754, 0.0, 10.695], [-6.339, -1.098, 8.824], [0.0, -3.294, 8.824], [-6.339, -7.686, 8.824], [-3.17, -5.49, 8.824], [0.0, -9.882, 8.824], [-7.132, -3.294, 8.865], [-0.792, -5.49, 8.865], [2.377, -9.882, 8.865], [-3.962, -7.686, 8.865], [-3.962, -1.098, 8.865], [-4.754, -9.882, 8.824], [-1.585, -1.098, 8.824], [1.585, -5.49, 8.824], [-4.754, -3.294, 8.824], [-1.585, -7.686, 8.824], [-3.17, -8.784, 7.049], [0.0, 0.0, 7.049], [-6.339, -4.392, 7.049], [-3.17, -2.196, 7.049], [0.0, -6.588, 7.049], [-3.962, -10.98, 6.991], [-0.792, -2.196, 6.991], [-7.132, -6.588, 6.991], [-3.962, -4.392, 6.991], [-0.792, -8.784, 6.991], [-4.754, -6.588, 7.049], [1.585, -8.784, 7.049], [-7.924, -2.196, 7.049], [-1.585, -10.98, 7.049], [-1.585, -4.392, 7.049]]}}, {"contact_thickness": "6 planes", "contact_strains": [0.0345, 0.0136], "area_A2": 104.4, "weight": 0.5, "values": {"electron_barrier_eV": 0.993, "hole_barrier_eV": 1.073, "work_function_of_slab_underside_eV": 4.987, "vacuum_level_change_on_adding_sheet_eV": -0.152, "rigid_work_of_separation_J_per_m2": 0.365, "spacing_between_outer_planes_A": 3.248}, "largest_force_eV_per_A": 0.019, "structure_from_learned_potential": {"cell_A": [[-9.509, 0.0, 0.0], [3.17, -10.98, 0.0], [0.0, 0.0, 29.101]], "symbols": ["W", "S", "S", "W", "S", "S", "W", "S", "S", "W", "S", "S", "W", "S", "S", "W", "S", "S", "W", "S", "S", "W", "S", "S", "W", "S", "S", "W", "S", "S", "W", "S", "S", "W", "S", "S", "Si", "Si", "Si", "Si", "Si", "Co", "Co", "Co", "Co", "Co", "Si", "Si", "Si", "Si", "Si", "Si", "Si", "Si", "Si", "Si", "Co", "Co", "Co", "Co", "Co", "Si", "Si", "Si", "Si", "Si", "Si", "Si", "Si", "Si", "Si", "Co", "Co", "Co", "Co", "Co", "Si", "Si", "Si", "Si", "Si", "Si", "Si", "Si", "Si", "Si", "Co", "Co", "Co", "Co", "Co", "Si", "Si", "Si", "Si", "Si", "Si", "Si", "Si", "Si", "Si", "Co", "Co", "Co", "Co", "Co", "Si", "Si", "Si", "Si", "Si", "Co", "Co", "Co", "Co", "Co", "Si", "Si", "Si", "Si", "Si", "Si", "Si", "Si", "Si", "Si"], "positions_A": [[-8.772, -15.034, 20.492], [-8.777, -13.212, 22.085], [-8.759, -13.184, 18.972], [-10.363, -12.291, 20.516], [-10.386, -10.457, 22.07], [-10.338, -10.464, 18.943], [-11.955, -9.564, 20.452], [-11.974, -7.731, 22.033], [-11.93, -7.72, 18.914], [-5.608, -15.056, 20.516], [-5.594, -13.214, 22.082], [-5.626, -13.236, 18.966], [-7.184, -12.283, 20.531], [-7.158, -10.45, 22.08], [-7.199, -10.472, 18.944], [-8.77, -9.556, 20.533], [-8.774, -7.719, 22.101], [-8.772, -7.727, 19.006], [-10.367, -6.806, 20.52], [-10.372, -4.975, 22.082], [-10.357, -4.986, 18.947], [-2.424, -15.042, 20.481], [-2.44, -13.219, 22.064], [-2.43, -13.21, 18.943], [-4.021, -12.304, 20.487], [-4.017, -10.467, 22.028], [-4.017, -10.524, 18.837], [-5.588, -9.565, 20.455], [-5.569, -7.731, 22.038], [-5.616, -7.71, 18.919], [-7.179, -6.807, 20.527], [-7.171, -4.973, 22.078], [-7.192, -4.993, 18.95], [-4.018, -6.782, 20.446], [-4.016, -4.98, 22.039], [-4.001, -4.908, 18.848], [0.067, -0.07, 16.143], [-3.114, -2.313, 16.144], [0.085, -6.673, 16.105], [-6.244, -4.45, 16.127], [-3.094, -8.836, 16.125], [-0.785, -2.203, 16.202], [-3.962, -4.457, 16.43], [-0.799, -8.793, 16.211], [-7.117, -6.574, 16.211], [-7.14, 0.062, 16.437], [1.503, -8.701, 16.111], [-4.851, 0.067, 16.141], [-1.656, -4.332, 16.153], [-7.967, -2.081, 16.142], [-4.831, -6.528, 16.108], [-6.339, -7.686, 14.414], [0.0, -9.882, 14.414], [0.0, -3.294, 14.414], [-6.339, -1.098, 14.414], [-3.17, -5.49, 14.414], [2.377, -9.882, 14.439], [-3.962, -1.098, 14.439], [-0.792, -5.49, 14.439], [-7.132, -3.294, 14.439], [-3.962, -7.686, 14.439], [1.585, -5.49, 14.414], [-1.585, -7.686, 14.414], [-1.585, -1.098, 14.414], [-4.754, -9.882, 14.414], [-4.754, -3.294, 14.414], [-6.339, -4.392, 12.537], [0.0, -6.588, 12.537], [-9.509, 0.0, 12.537], [-3.17, -8.784, 12.537], [-3.17, -2.196, 12.537], [-7.132, -6.588, 12.578], [-0.792, -8.784, 12.578], [-0.792, -2.196, 12.578], [-3.962, -10.98, 12.578], [-3.962, -4.392, 12.578], [-7.924, -2.196, 12.537], [-1.585, -4.392, 12.537], [1.585, -8.784, 12.537], [-4.754, -6.588, 12.537], [-4.754, 0.0, 12.537], [-6.339, -1.098, 10.715], [0.0, -3.294, 10.715], [-6.339, -7.686, 10.715], [-3.17, -5.49, 10.715], [0.0, -9.882, 10.715], [-7.132, -3.294, 10.68], [-0.792, -5.49, 10.68], [2.377, -9.882, 10.68], [-3.962, -7.686, 10.68], [-3.962, -1.098, 10.68], [-4.754, -9.882, 10.715], [-1.585, -1.098, 10.715], [1.585, -5.49, 10.715], [-4.754, -3.294, 10.715], [-1.585, -7.686, 10.715], [-3.17, -8.784, 8.812], [0.0, 0.0, 8.812], [-6.339, -4.392, 8.812], [-3.17, -2.196, 8.812], [0.0, -6.588, 8.812], [-3.962, -10.98, 8.865], [-0.792, -2.196, 8.865], [-7.132, -6.588, 8.865], [-3.962, -4.392, 8.865], [-0.792, -8.784, 8.865], [-4.754, -6.588, 8.812], [1.585, -8.784, 8.812], [-7.924, -2.196, 8.812], [-1.585, -10.98, 8.812], [-1.585, -4.392, 8.812], [-3.962, -7.686, 7.0], [2.377, -9.882, 7.0], [-7.132, -3.294, 7.0], [-3.962, -1.098, 7.0], [-0.792, -5.49, 7.0], [-4.754, -3.294, 7.049], [-7.924, -5.49, 7.049], [-4.754, -9.882, 7.049], [-1.585, -7.686, 7.049], [-1.585, -1.098, 7.049], [-3.17, -5.49, 7.049], [-6.339, -7.686, 7.049], [-6.339, -1.098, 7.049], [0.0, -9.882, 7.049], [0.0, -3.294, 7.049]]}, "structure_after_dft": {"cell_A": [[-9.509, 0.0, 0.0], [3.17, -10.98, 0.0], [0.0, 0.0, 29.101]], "symbols": ["W", "S", "S", "W", "S", "S", "W", "S", "S", "W", "S", "S", "W", "S", "S", "W", "S", "S", "W", "S", "S", "W", "S", "S", "W", "S", "S", "W", "S", "S", "W", "S", "S", "W", "S", "S", "Si", "Si", "Si", "Si", "Si", "Co", "Co", "Co", "Co", "Co", "Si", "Si", "Si", "Si", "Si", "Si", "Si", "Si", "Si", "Si", "Co", "Co", "Co", "Co", "Co", "Si", "Si", "Si", "Si", "Si", "Si", "Si", "Si", "Si", "Si", "Co", "Co", "Co", "Co", "Co", "Si", "Si", "Si", "Si", "Si", "Si", "Si", "Si", "Si", "Si", "Co", "Co", "Co", "Co", "Co", "Si", "Si", "Si", "Si", "Si", "Si", "Si", "Si", "Si", "Si", "Co", "Co", "Co", "Co", "Co", "Si", "Si", "Si", "Si", "Si", "Co", "Co", "Co", "Co", "Co", "Si", "Si", "Si", "Si", "Si", "Si", "Si", "Si", "Si", "Si"], "positions_A": [[-8.765, -15.005, 20.848], [-8.769, -13.178, 22.419], [-8.758, -13.168, 19.298], [-10.352, -12.262, 20.853], [-10.36, -10.431, 22.415], [-10.341, -10.429, 19.29], [-11.938, -9.519, 20.838], [-11.945, -7.691, 22.406], [-11.93, -7.683, 19.276], [-5.596, -15.009, 20.861], [-5.592, -13.178, 22.423], [-5.604, -13.182, 19.3], [-7.18, -12.259, 20.865], [-7.172, -10.427, 22.422], [-7.186, -10.432, 19.292], [-8.765, -9.516, 20.866], [-8.766, -7.685, 22.428], [-8.766, -7.69, 19.308], [-10.352, -6.774, 20.859], [-10.356, -4.942, 22.419], [-10.345, -4.946, 19.29], [-2.426, -15.004, 20.845], [-2.426, -13.18, 22.413], [-2.427, -13.177, 19.277], [-4.01, -12.267, 20.849], [-4.008, -10.434, 22.405], [-4.013, -10.447, 19.265], [-5.592, -9.519, 20.844], [-5.585, -7.688, 22.409], [-5.602, -7.69, 19.281], [-7.179, -6.774, 20.86], [-7.174, -4.942, 22.419], [-7.187, -4.946, 19.293], [-4.011, -6.768, 20.836], [-4.011, -4.943, 22.403], [-4.008, -4.926, 19.264], [0.058, -0.06, 16.007], [-3.114, -2.261, 16.005], [0.069, -6.65, 16.005], [-6.27, -4.446, 16.001], [-3.107, -8.832, 16.002], [-0.793, -2.199, 16.087], [-3.962, -4.4, 16.132], [-0.798, -8.788, 16.091], [-7.125, -6.584, 16.084], [-7.132, 0.009, 16.13], [1.519, -8.724, 16.01], [-4.824, 0.056, 16.001], [-1.647, -4.334, 16.009], [-7.979, -2.133, 16.004], [-4.816, -6.539, 16.0], [-6.339, -7.686, 14.269], [0.0, -9.882, 14.269], [0.0, -3.294, 14.269], [-6.339, -1.098, 14.269], [-3.17, -5.49, 14.269], [2.377, -9.882, 14.266], [-3.962, -1.098, 14.266], [-0.792, -5.49, 14.266], [-7.132, -3.294, 14.266], [-3.962, -7.686, 14.266], [1.585, -5.49, 14.269], [-1.585, -7.686, 14.269], [-1.585, -1.098, 14.269], [-4.754, -9.882, 14.269], [-4.754, -3.294, 14.269], [-6.339, -4.392, 12.394], [0.0, -6.588, 12.394], [-9.509, 0.0, 12.394], [-3.17, -8.784, 12.394], [-3.17, -2.196, 12.394], [-7.132, -6.588, 12.414], [-0.792, -8.784, 12.414], [-0.792, -2.196, 12.414], [-3.962, -10.98, 12.414], [-3.962, -4.392, 12.414], [-7.924, -2.196, 12.394], [-1.585, -4.392, 12.394], [1.585, -8.784, 12.394], [-4.754, -6.588, 12.394], [-4.754, 0.0, 12.394], [-6.339, -1.098, 10.563], [0.0, -3.294, 10.563], [-6.339, -7.686, 10.563], [-3.17, -5.49, 10.563], [0.0, -9.882, 10.563], [-7.132, -3.294, 10.546], [-0.792, -5.49, 10.546], [2.377, -9.882, 10.546], [-3.962, -7.686, 10.546], [-3.962, -1.098, 10.546], [-4.754, -9.882, 10.563], [-1.585, -1.098, 10.563], [1.585, -5.49, 10.563], [-4.754, -3.294, 10.563], [-1.585, -7.686, 10.563], [-3.17, -8.784, 8.676], [0.0, 0.0, 8.676], [-6.339, -4.392, 8.676], [-3.17, -2.196, 8.676], [0.0, -6.588, 8.676], [-3.962, -10.98, 8.715], [-0.792, -2.196, 8.715], [-7.132, -6.588, 8.715], [-3.962, -4.392, 8.715], [-0.792, -8.784, 8.715], [-4.754, -6.588, 8.676], [1.585, -8.784, 8.676], [-7.924, -2.196, 8.676], [-1.585, -10.98, 8.676], [-1.585, -4.392, 8.676], [-3.962, -7.686, 6.843], [2.377, -9.882, 6.843], [-7.132, -3.294, 6.843], [-3.962, -1.098, 6.843], [-0.792, -5.49, 6.843], [-4.754, -3.294, 6.91], [-7.924, -5.49, 6.91], [-4.754, -9.882, 6.91], [-1.585, -7.686, 6.91], [-1.585, -1.098, 6.91], [-3.17, -5.49, 6.91], [-6.339, -7.686, 6.91], [-6.339, -1.098, 6.91], [0.0, -9.882, 6.91], [0.0, -3.294, 6.91]]}}], "notes_on_the_results": {"notes": ["some of the sheet's atoms lie about a bond's length from the contact's, so mixed states may lie in its gap"]}, "run_times": ["starting structure from the learned potential PET-MAD, 2 runs (111 to 126 atoms): 80 to 86 s each on 16 vCPUs (AMD EPYC, Intel Xeon).", "r²SCAN+rVV10 relaxation in our DFT code, 2 runs (111 to 126 atoms): 201 to 533 s each on 60 vCPUs (AMD EPYC, Intel Xeon).", "r²SCAN+rVV10 single point in our DFT code, 2 runs (111 to 126 atoms): 177 to 182 s each on 60 vCPUs (Intel Xeon).", "r²SCAN+rVV10 single points on the whole and its two parts in our DFT code (111 atoms): 145 s on 60 vCPUs (Intel Xeon).", "r²SCAN+rVV10 single points on the whole and its two parts in our DFT code (126 atoms): 150 s on 60 vCPUs (Intel Xeon)."]}